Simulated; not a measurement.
{"material": "MoSe₂ on MoSi₂N₄", "family": "stacked monolayers of unlike semiconductors", "design": {"first": "MoSi2N4", "second": "MoSe2"}, "what": "The band offsets of one monolayer on another. The barrier for an electron is the second sheet's conduction edge less the first's, and for a hole the first's valence edge less the second's. Where a sheet's two faces are of different elements, the one named last faces the other sheet. A polar sheet's free structure may be given either way up. No sheet's stability was tested. Structures are Cartesian, in Å.", "method": "Each free sheet is relaxed in r²SCAN+rVV10 within its structure type, after a rough relaxation in PBEsol. Its band edges against the vacuum are HSE06's, with r²SCAN's shift by spin–orbit coupling. A slightly strained common cell, relaxed in r²SCAN+rVV10, adds the dipole that joining makes. It stands for a twisted or incommensurate stack, on which the spacing and binding depend. The sheets' mixing of states and screening of each other are left out, as are excitons, and an alloy is one ordered cell. All is in VASP, without spin polarisation.", "check_against_measurements": {"summary": "No barrier for electrons was scored against a measurement in this family. Five between dichalcogenides of Mo, W or Pt were missed by 0.07 eV on average (Baranowski 2017, Li 2021, Catanzaro 2023, Zhao 2024, Zhang 2025). The one that was found for another sheet, from MoS₂ into BN, is converted from two measurements for holes that disagree (Xing 2020, Huberich 2026), and the calculation is 1.3 eV under their mean. The barrier for holes failed its check, mostly through doubtful measurements that it missed by up to 2.8 eV, as from WSe₂ into SnS₂ (Zribi 2019). It was 0.4 to 0.5 eV too small into BN from three dichalcogenides (Ulstrup 2019, Sushko 2020, Magorrian 2022), and 0.4 too large from MoSe₂ into PbI₂ (Xiao 2020). From WS₂ into GaS it is 0.97 eV, against 0.58 for stoichiometric GaS and 0.92 for a sulphur-poor film (Lu 2021). The least change below is a guess from those misses. No binding energy was checked.", "properties": {"barrier for electrons": {"bar": "unchecked", "least_change_taken_as_resolved": "0.6 eV"}}, "failed": {"barrier for holes": "an error in a change of 1.12 eV, against a bar of 0.35 and 1.07 for predicting no change, mostly through three doubtful measurements among nine"}}, "caution": "Some of these results are doubtful; see the notes after them.", "first": {"name": "MoSi2N4", "formula": "MoSi2N4", "structure_type": "seven planes, like MoSi₂N₄", "edges_against_the_facing_vacuum_eV": {"r2SCAN": {"valence": -5.444, "conduction": -3.516}, "HSE06": {"valence": -5.892, "conduction": -3.493}, "HSE06_with_spin_orbit_shift": {"valence": -5.893, "conduction": -3.497}}, "edges_in_this_cell's_zone": ["Γ", "K"], "gap_eV": 2.396, "least_direct_gap_eV": 2.538, "vacuum_rise_from_far_to_facing_side_eV": -0.0, "before_relaxing": {"symbols": ["N", "Si", "N", "Mo", "N", "Si", "N"], "cell": [[2.9484, 0.0, 0.0], [-1.4742, 2.553389, 0.0], [0.0, 0.0, 21.283563]], "positions": [[1.4742, 0.85113, 7.0], [0.0, 1.70226, 7.643982], [0.0, 1.70226, 9.463982], [0.0, 0.0, 10.641782], [0.0, 1.70226, 11.819581], [0.0, 1.70226, 13.639581], [1.4742, 0.85113, 14.283563]]}, "relaxed": {"symbols": ["N", "Si", "N", "Mo", "N", "Si", "N"], "cell": [[2.891217, 0.0, 0.0], [-1.445609, 2.503867, 0.0], [0.0, 0.0, 20.957404]], "positions": [[1.445609, 0.834622, 7.0], [0.0, 1.669245, 7.495911], [0.0, 1.669245, 9.231317], [0.0, -0.0, 10.478702], [0.0, 1.669245, 11.726088], [0.0, 1.669245, 13.461494], [1.445609, 0.834622, 13.957404]]}}, "second": {"name": "MoSe2", "formula": "MoSe2", "structure_type": "trigonal prisms, like MoS₂", "edges_against_the_facing_vacuum_eV": {"r2SCAN": {"valence": -5.551, "conduction": -3.987}, "HSE06": {"valence": -5.744, "conduction": -3.84}, "HSE06_with_spin_orbit_shift": {"valence": -5.643, "conduction": -3.849}}, "edges_in_this_cell's_zone": ["K", "K"], "gap_eV": 1.795, "least_direct_gap_eV": 1.795, "vacuum_rise_from_far_to_facing_side_eV": 0.0, "before_relaxing": {"symbols": ["Se", "Mo", "Se"], "cell": [[3.3536, 0.0, 0.0], [-1.6768, 2.904303, 0.0], [0.0, 0.0, 17.349461]], "positions": [[-0.0, 1.936202, 7.0], [0.0, 0.0, 8.674731], [-0.0, 1.936202, 10.349461]]}, "relaxed": {"symbols": ["Se", "Mo", "Se"], "cell": [[3.307754, 0.0, 0.0], [-1.653877, 2.864599, 0.0], [0.0, 0.0, 17.318361]], "positions": [[-0.0, 1.909733, 7.0], [-0.0, 0.0, 8.65918], [-0.0, 1.909733, 10.318361]]}}, "alignment": "type I, with both carriers lowest in MoSe₂", "barriers_from_first_into_second_eV": {"electron": -0.206, "hole": -0.396}, "stack": {"principal_strains": [[-0.0046, -0.0046], [0.0047, 0.0047]], "spacing_A": 3.393, "rigid_binding_meV_per_A2": 18.88, "rise_of_second_sheet_by_the_dipole_eV": 0.146, "before_relaxing": {"symbols": ["N", "Si", "N", "Mo", "N", "Si", "N", "N", "Si", "N", "Mo", "N", "Si", "N", "N", "Si", "N", "Mo", "N", "Si", "N", "N", "Si", "N", "Mo", "N", "Si", "N", "Se", "Mo", "Se", "Se", "Mo", "Se", "Se", "Mo", "Se"], "cell": [[5.755878, 0.0, 0.0], [-2.877939, 4.984736, 0.0], [0.0, 0.0, 27.407765]], "positions": [[1.43897, 0.830789, 7.0], [0.0, 1.661579, 7.495911], [0.0, 1.661579, 9.231317], [0.0, 0.0, 10.478702], [0.0, 1.661579, 11.726088], [0.0, 1.661579, 13.461494], [1.43897, 0.830789, 13.957404], [0.0, 3.323157, 7.0], [-1.438969, 4.153947, 7.495911], [-1.438969, 4.153947, 9.231317], [-1.43897, 2.492368, 10.478702], [-1.438969, 4.153947, 11.726088], [-1.438969, 4.153947, 13.461494], [0.0, 3.323157, 13.957404], [4.316909, 0.830789, 7.0], [2.877939, 1.661579, 7.495911], [2.877939, 1.661579, 9.231317], [2.877939, 0.0, 10.478702], [2.877939, 1.661579, 11.726088], [2.877939, 1.661579, 13.461494], [4.316909, 0.830789, 13.957404], [2.877939, 3.323157, 7.0], [1.438969, 4.153947, 7.495911], [1.438969, 4.153947, 9.231317], [1.438969, 2.492368, 10.478702], [1.438969, 4.153947, 11.726088], [1.438969, 4.153947, 13.461494], [2.877939, 3.323157, 13.957404], [2.228626, 0.17, 20.407765], [3.187939, 1.831579, 18.748585], [2.228626, 0.17, 17.089404], [-0.649313, 1.831578, 20.407765], [0.31, 3.493157, 18.748585], [-0.649313, 1.831578, 17.089404], [2.228625, 3.493157, 20.407765], [0.31, 0.17, 18.748585], [2.228625, 3.493157, 17.089404]]}, "relaxed": {"symbols": ["N", "Si", "N", "Mo", "N", "Si", "N", "N", "Si", "N", "Mo", "N", "Si", "N", "N", "Si", "N", "Mo", "N", "Si", "N", "N", "Si", "N", "Mo", "N", "Si", "N", "Se", "Mo", "Se", "Se", "Mo", "Se", "Se", "Mo", "Se"], "cell": [[5.755878, 0.0, 0.0], [-2.877939, 4.984736, 0.0], [0.0, 0.0, 27.666112]], "positions": [[1.439014, 0.830805, 7.0], [5e-05, 1.661584, 7.500154], [2e-05, 1.661582, 9.233799], [4.7e-05, 6.8e-05, 10.483868], [-0.000481, 1.661861, 11.734268], [-0.001102, 1.662037, 13.468237], [1.437738, 0.831973, 13.963998], [4.5e-05, 3.32317, 7.000164], [-1.438929, 4.153977, 7.500149], [-1.438959, 4.153986, 9.233734], [4.316914, 2.492434, 10.483688], [-1.438263, 4.154318, 11.733553], [-1.438051, 4.154627, 13.466912], [0.00048, 3.323802, 13.967359], [4.31696, 0.830804, 7.000014], [2.877978, 1.661587, 7.500126], [2.877965, 1.661614, 9.233698], [2.878063, -5e-06, 10.483512], [2.877974, 1.661221, 11.733368], [2.877842, 1.661052, 13.466482], [4.315901, 0.829589, 13.965676], [2.877986, 3.323174, 7.000139], [1.439016, 4.153969, 7.500161], [1.439048, 4.153952, 9.233768], [1.438941, 2.492331, 10.483788], [1.439009, 4.153787, 11.733828], [1.43949, 4.153378, 13.467397], [2.880076, 3.322538, 13.960935], [2.228058, 0.170206, 20.665987], [3.187819, 1.831409, 19.01123], [2.230607, 0.167218, 17.357488], [-0.650018, 1.831132, 20.665914], [0.309682, 3.493095, 19.014025], [-0.64736, 1.833401, 17.356916], [2.228522, 3.492961, 20.666112], [0.309904, 0.170136, 19.011639], [2.225035, 3.494166, 17.359283]]}}, "notes_on_the_results": {"warnings": ["One barrier is too near zero for this method to settle the type of alignment."]}, "run_times": ["r²SCAN+rVV10 relaxation of a free sheet in VASP, on 11×11 k-points (7 atoms): 274 s on 16 vCPUs (AMD EPYC).", "r²SCAN and HSE06 bands of a free sheet in VASP, on 18×18 k-points, 2 runs (3 to 7 atoms): 258 to 652 s each on 16 vCPUs (AMD EPYC, Intel Xeon).", "r²SCAN bands of a free sheet with spin–orbit coupling in VASP, on 36×36 k-points, 2 runs (3 to 7 atoms): 449 to 865 s each on 16 vCPUs (AMD EPYC, Intel Xeon).", "r²SCAN+rVV10 relaxation of a free sheet in VASP, on 10×10 k-points (3 atoms): 293 s on 16 vCPUs (Intel Xeon).", "r²SCAN+rVV10 search for the stack's spacing in VASP, on 4×4 k-points (37 atoms): 377 s on 16 vCPUs (AMD EPYC).", "r²SCAN+rVV10 relaxation of the stack in VASP, on 4×4 k-points (37 atoms): 711 s on 16 vCPUs (AMD EPYC).", "r²SCAN+rVV10 energy and dipole of the stack in VASP, on 4×4 k-points (37 atoms): 411 s on 16 vCPUs (AMD EPYC).", "r²SCAN+rVV10 energy and dipole of the stack's lower sheet in VASP, on 4×4 k-points (28 atoms): 181 s on 16 vCPUs (AMD EPYC).", "r²SCAN+rVV10 energy and dipole of the stack's upper sheet in VASP, on 4×4 k-points (9 atoms): 188 s on 16 vCPUs (AMD EPYC)."]}